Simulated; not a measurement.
{"formula": "Ti8O15", "space_group": "P1", "property": "band gap and magnetic moments under pressure", "method": {"name": "r²SCAN+U (U = 1.4 eV on Ti), from cells of slightly less and more volume with the shape and atoms relaxed, at 0 K", "program": "dft", "known_error": "In our tests of r²SCAN on nine mostly stiff crystals without moments, the gap's dE/d ln V was on average 1.0 eV from the measured one and its dE/dP 7 meV per GPa, though a soft crystal's error per GPa can be many times that, and those tests say nothing of a magnet's slopes."}, "notes": ["The remaining notes are on the crystal's structure and ground state.", "r²SCAN+U can choose the wrong magnetic order, or give one to a crystal that really has none.", "A U can give moments to a compound with one d electron that really has none, as it does the metal SrVO₃, and VO₂, whose ions really pair.", "With a U, an order of the d orbitals can distort a crystal far more than it really does."], "caution": "Some of these results are doubtful; see the notes after them.", "values": {"gap_slope_with_pressure_meV_per_GPa": null, "gap_slope_with_log_volume_eV": null, "least_direct_gap_slope_with_log_volume_eV": null, "log_moment_slope_with_log_volume": null, "hydrostatic_bulk_modulus_GPa": 199}, "structure": {"cell": {"a": 5.552, "b": 7.137, "c": 13.462, "alpha": 100.9, "beta": 96.44, "gamma": 108.39}, "sites": [["Ti", "1a", 0, 0, 0], ["Ti", "1a", 0.0015, 0.4931, 0.9955], ["Ti", "1a", 0.0241, 0.128, 0.6143], ["Ti", "1a", 0.0391, 0.632, 0.6126], ["Ti", "1a", 0.087, 0.2581, 0.2276], ["Ti", "1a", 0.0903, 0.7544, 0.2246], ["Ti", "1a", 0.3439, 0.2128, 0.8686], ["Ti", "1a", 0.3518, 0.7226, 0.8676], ["Ti", "1a", 0.3688, 0.3347, 0.4853], ["Ti", "1a", 0.3853, 0.846, 0.4844], ["Ti", "1a", 0.6289, 0.3081, 0.1317], ["Ti", "1a", 0.6385, 0.8076, 0.1267], ["Ti", "1a", 0.6861, 0.4284, 0.7415], ["Ti", "1a", 0.6932, 0.9263, 0.743], ["Ti", "1a", 0.7183, 0.5571, 0.3597], ["Ti", "1a", 0.7216, 0.0554, 0.3549], ["O", "1a", 0.012, 0.1737, 0.4696], ["O", "1a", 0.0504, 0.4799, 0.1498], ["O", "1a", 0.0674, 0.1035, 0.7526], ["O", "1a", 0.078, 0.7028, 0.3551], ["O", "1a", 0.1013, 0.2699, 0.9566], ["O", "1a", 0.1277, 0.8872, 0.5681], ["O", "1a", 0.2629, 0.9638, 0.9147], ["O", "1a", 0.2751, 0.5843, 0.5241], ["O", "1a", 0.2915, 0.1724, 0.1242], ["O", "1a", 0.3176, 0.7456, 0.7308], ["O", "1a", 0.355, 0.3794, 0.3419], ["O", "1a", 0.371, 0.6821, 0.0173], ["O", "1a", 0.3942, 0.308, 0.6234], ["O", "1a", 0.4351, 0.8842, 0.2261], ["O", "1a", 0.4497, 0.4758, 0.8315], ["O", "1a", 0.4509, 0.093, 0.4377], ["O", "1a", 0.596, 0.1724, 0.7863], ["O", "1a", 0.6177, 0.7848, 0.3957], ["O", "1a", 0.6445, 0.35, 0.9974], ["O", "1a", 0.6639, 0.5845, 0.2007], ["O", "1a", 0.6695, 0.9621, 0.5964], ["O", "1a", 0.7087, 0.8839, 0.8898], ["O", "1a", 0.7396, 0.5051, 0.4898], ["O", "1a", 0.7675, 0.2995, 0.2804], ["O", "1a", 0.77, 0.0803, 0.1007], ["O", "1a", 0.7911, 0.6814, 0.6998], ["O", "1a", 0.9286, 0.3742, 0.6543], ["O", "1a", 0.9406, 0.7604, 0.0723], ["O", "1a", 0.9495, 0.9718, 0.255], ["O", "1a", 0.9831, 0.5527, 0.8659]], "relaxed_in": "r²SCAN+U (U = 1.4 eV on Ti)", "starting_structure": "a measured one from the Crystallography Open Database"}, "ground_state": {"method": "r²SCAN+U", "program": "dft", "energy_above_hull_meV_per_atom": 6, "band_gap_eV": 0.5, "magnetic_order": "ferrimagnetic", "kind_of_order_is_decided_in_this_method": false}, "notes_on_the_results": {"notes": ["With 2% less and more volume (steps of 0.02 in ln V), and the shape and atoms relaxed, in the same magnetic order, the pressure changes by +4.13 and −3.83 GPa, which is a bulk modulus of 199 GPa. Each 1% of volume changes a by 0.31%, b by 0.32% and c by 0.38%, and the angles too.", "The r²SCAN+U gap changes by −107 meV when squeezed and by +51 meV when stretched. Those make no single slope. The squeezed side alone gives a dE/d ln V of 5.35 eV and the stretched side 2.53, and neither counts as a result.", "The least direct gap changes by −82 meV when squeezed and by +37 meV when stretched. Those make no single slope. The squeezed side alone gives a dE/d ln V of 4.08 eV and the stretched side 1.86, and neither counts as a result.", "The integral of the spin density's size, which is 0.09 μB per atom, changes by +0.28% when squeezed and by +0.57% when stretched. Those make no single slope, as where the spin state changes. The squeezed side alone gives a d ln m/d ln V of −0.14 and the stretched side 0.28, and neither counts as a result.", "Its elastic constants didn't settle whether the structure is mechanically stable, and these results are for it with its symmetry kept.", "The remaining notes are on the crystal's structure and ground state.", "The crystal's relaxation began in space group P-1 with 46 atoms in the primitive cell, and didn't keep that symmetry.", "The magnetic order is undecided, since the runs disagree on how the lowest states rank.", "Against the structure on which the magnetic orders were first compared, the lowest one's relaxation shifts atoms by up to 0.06 Å."]}, "run_times": {"this_property": ["r²SCAN+U relaxation in a fixed cell, 11 runs (46 atoms, 96 k-points, spin-polarised): from 29 min (7 steps) to 1.9 h (18 steps) on 16 vCPUs, summing to 11 h.", "r²SCAN+U single point with band energies, 3 runs (46 atoms, 96 k-points, spin-polarised): from 7.6 min to 9.7 min (both of those: bands at 41 k-points) on 16 vCPUs (AMD EPYC), summing to 26 min.", "Together these used 180 vCPU-hours."]}}